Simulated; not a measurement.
{"formula": "NpO(SO4)", "space_group": "C2/c", "property": "Bader charges", "method": {"name": "r²SCAN+U (U = 1 eV on Np), with Bader's analysis of the density", "program": "our DFT code", "known_error": "In our tests on over 100 crystals, our DFT code's and VASP's mean charges of an element differed by 0.01 e in the median, and by about 0.3 e at most, in perchlorates, where our DFT code's match a calculation with all the electrons."}, "notes": ["Sites are numbered by element in the order of the structure's list, and are given only where an element's atoms differ by 0.05 e or more.", "A Bader charge is not an oxidation state: in a salt it's usually smaller, and in an alloy it also counts how the atoms share the space.", "Our own script averages the atoms' charges, and gives any maximum of the density on a bond between two like atoms of a non-metal or metalloid to those atoms.", "The values leave out spin–orbit coupling.", "The remaining notes are on the crystal's structure and ground state.", "The ground state's moments on neptunium are the spins alone, without the orbital moments that spin–orbit coupling brings. The real moments on neptunium, and their order, may be quite different, or they may vanish.", "With spin–orbit coupling a gap in r²SCAN+U is usually too narrow, so it needn't be nearer the real one than the gap without.", "r²SCAN+U can choose the wrong magnetic order, or give one to a crystal that really has none."], "caution": "The crystal's structure or ground state is in some doubt; see the notes after the results.", "structure": {"cell": {"a": 8.181, "b": 7.889, "c": 8.018, "beta": 119.94}, "sites": [["Np", "4a", 0, 0, 0], ["S", "4e", 0, 0.3881, 0.25], ["O", "4e", 0, 0.9301, 0.25], ["O", "8f", -0.0043, 0.2808, 0.0962], ["O", "8f", 0.1687, 0.4966, 0.3327]], "relaxed_in": "r²SCAN+U (U = 1 eV on Np)", "starting_structure": "a guess, made by putting other elements into another crystal's structure, and relaxing or resizing it with learned potentials"}, "values": {"mean_charges_e": {"Np": 2.66, "S": 4.13, "O": -1.36}, "charges_of_unlike_sites_e": {"O1": -1.13, "O2": -1.41, "O3": -1.41}, "mean_basin_volumes_Å3": {"Np": 17.6, "S": 3.5, "O": 18.0}}, "ground_state": {"method": "r²SCAN+U", "program": "our DFT code", "energy_above_hull_meV_per_atom": 0, "magnetic_order": "antiferromagnetic"}, "notes_on_the_results": {"notes": ["The remaining notes are on the crystal's structure and ground state.", "Learned potentials relaxed some other structures of this formula and put them higher, and DFT didn't calculate them, so one may still be lower."]}, "run_times": {"this_property": ["Our DFT code, r²SCAN+U single point with Bader charges (14 atoms, 180 k-points, spin-polarised): 84 s on 16 vCPUs (Intel Xeon)."]}}